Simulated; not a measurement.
{"formula": "Rb2Sr2UO6", "space_group": "C2/m", "property": "relaxed structure and formation energy", "method": {"name": "r²SCAN", "program": "dft", "known_error": "On compounds of Pa to Cm in our tests, with or without rVV10, it missed over 50 measured formation enthalpies by 0.07 to 0.08 eV per atom and 147 volumes by 2.2% on average. Its competing phases and elements may have used any of our builds. Put on one zero, their energies agreed within 0.13 meV per atom in nine of ten, but about one magnetic run in fifty ended in another state."}, "notes": ["A learned potential took the relaxation's first steps, and DFT finished it. No distortion of lower symmetry was looked for, except any that an order of spins or orbitals brings, so the crystal may be unstable against one.", "The values with spin–orbit coupling rest on a further run, with no atom moved. All the others leave it out. With Pa to Cm we haven't tested the coupling's effect on the formation energy against measurement, and it can differ much between functionals and between programs.", "The hull is built from a list of measured and predicted phases of these elements, in the same method. Most of those were relaxed by a learned potential and then loosely by DFT, which in a few left the potential's cell as it was.", "In our tests the cohesive energies of Th to Cm missed by up to 1 eV per atom.", "A label such as O1 counts that element's sites, in the structure's order.", "The formation energy is relative to bcc Rb, fcc Sr (ferromagnetic in r²SCAN, unlike the real metal; the moments lower that metal by about 8 meV per Sr atom), α-U and O₂ molecules.", "Our list of phases has no other structure of this formula, so none was compared.", "Uranium has no stable isotope, so this crystal is radioactive.", "Where empty 5f levels set the gap, that in r²SCAN can be far narrower than a hybrid functional's, and we haven't tested it against measurement.", "With spin–orbit coupling a gap in r²SCAN is usually too narrow, so it needn't be nearer the real one than the gap without."], "structure": {"cell": {"a": 6.35, "b": 10.7, "c": 6.878, "beta": 107.79}, "sites": [["Rb", "4g", 0, 0.172, 0], ["Sr", "4h", 0, 0.337, 0.5], ["U", "2c", 0, 0, 0.5], ["O", "4i", 0.2177, 0, 0.3248], ["O", "8j", 0.1952, 0.1459, 0.6696]], "relaxed_in": "r²SCAN", "before_relaxation": {"source": "a calculated one from the Alexandria database", "space_group": "C2/m", "cell": {"a": 6.395, "b": 10.788, "c": 6.956, "beta": 107.55}, "sites": [["Rb", "4g", 0, 0.1699, 0], ["Sr", "4h", 0, 0.3367, 0.5], ["U", "2c", 0, 0, 0.5], ["O", "4i", 0.2184, 0, 0.3257], ["O", "8j", 0.1936, 0.1455, 0.6688]]}}, "values": {"formation_energy_eV_per_atom": -2.877, "energy_above_hull_meV_per_atom": 13, "cohesive_energy_eV_per_atom": 5.39, "band_gap_eV": 2.6, "gap_is_direct": true, "least_direct_gap_eV": 2.6, "density_g_per_cm3": 5.08, "volume_Å3_per_atom": 20.23, "magnetic_order": "none", "formation_energy_with_spin_orbit_eV_per_atom": -2.901, "band_gap_with_spin_orbit_eV": 2.26, "least_direct_gap_with_spin_orbit_eV": 2.26, "dimensions_of_bonding": 3, "is_polar": false, "nearest_neighbours_Å": {"U–O": 2.09, "Sr–O": 2.49, "Rb–O": 2.9}, "neighbours": {"Rb": "6 O (2 at 2.90, 2 at 2.92 and 2 at 3.17 Å)", "Sr": "6 O (2 at 2.49, 2 at 2.53 and 2 at 2.55 Å)", "U": "6 O (2 at 2.09 and 4 at 2.11 Å) [UO₆ octahedron, angles 85 to 95°]", "O1": "1 U at 2.09 Å, 2 Sr at 2.53 Å and 2 Rb at 2.90 Å", "O2": "1 U at 2.11 Å, 2 Sr at 2.49 and 2.55 Å and 2 Rb at 2.92 and 3.17 Å"}, "shortest_distances_of_other_pairs_Å": {"Sr–Sr": 3.49, "Rb–Rb": 3.59, "Sr–U": 3.61, "Rb–Sr": 3.87, "Rb–U": 3.9}, "lowest_mixture_of_other_formulas": [{"formula": "Rb2UO4", "space_group": "I4/mmm", "share_of_atoms": 0.636, "formation_energy_eV_per_atom": -2.842, "structure_is_from": "the Materials Project"}, {"formula": "SrO", "space_group": "Fm-3m", "share_of_atoms": 0.364, "formation_energy_eV_per_atom": -2.976, "structure_is_from": "the Materials Project"}], "energy_above_that_mixture_meV_per_atom": 13}, "notes_on_the_results": {"notes": ["Through its 6 O, Sr shares edges with 3 Sr and 3 U. Through its 6 O, U shares edges with 6 Sr. That count leaves out Rb.", "No moments survive from a start with parallel spins.", "The band gap is direct, at a point near k = (0.38, 1, −0.2). The conduction bands are as low at the zone-boundary point k = (0, 1, 0), to within 0.01 eV. Here k is in the reciprocal axes of the conventional cell."]}, "run_times": {"relaxation_and_ground_state": ["The learned potential PET-OMat, first guess at the structure, which DFT may not use (11 atoms): 8 s on 4 vCPUs (Intel Xeon).", "r²SCAN single point, 3 runs (11 atoms): from 11 s (30 k-points) to 24 s (180 k-points) on 4 vCPUs, summing to 55 s.", "r²SCAN relaxation (11 atoms, 45 k-points, 5 steps): 45 s on 4 vCPUs (AMD EPYC).", "r²SCAN single point with band energies (11 atoms, 45 k-points, bands at 98 k-points): 11 s on 16 vCPUs (Intel Xeon).", "r²SCAN single point with band energies (11 atoms, 45 k-points, bands at 40 k-points): 21 s on 4 vCPUs (Intel Xeon).", "r²SCAN+SOC single point with band energies, 2 runs (11 atoms, 30 k-points): 9 s (bands at 12 k-points) and 22 s (with a search for the band edges over many further k-points) on 16 vCPUs (Intel Xeon).", "Together these used 20 vCPU-minutes."]}}